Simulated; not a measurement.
{"formula": "Zr2SeS3", "space_group": "C2/m", "property": "band gap", "method": {"name": "HSE06, without phonons or spin–orbit coupling, but for the values that name the coupling", "program": "dft", "known_error": "In our tests on 150 semiconductors to which it gave 1 to 4 eV, HSE06 missed the measured gap by 0.3 eV on average, and was up to about 1 eV too narrow in ionic ones."}, "notes": ["In our tests on 16 gaps under 4 eV, HSE06 with the coupling was 0.2 eV narrower than measured on average, and it can be 1 eV narrower in an ionic crystal.", "Coordinates of k are in the reciprocal axes of the conventional cell."], "values": {"band_gap_eV": 1.34, "gap_type": "indirect", "valence_top_at": "Γ", "conduction_bottom_at": "zone-boundary point k = (0.5, 0.5, 0)", "least_direct_gap_eV": 1.49, "least_direct_gap_at": "zone-boundary point k = (1, 0, −1)", "band_gap_with_spin_orbit_eV": 1.27}, "structure": {"cell": {"a": 16.075, "b": 3.707, "c": 12.832, "beta": 130.54}, "sites": [["Zr", "4i", 0.2457, 0, 0.1206], ["Zr", "4i", 0.2528, 0, 0.626], ["Se", "4i", 0.1209, 0, 0.6865], ["S", "4i", 0.1314, 0, 0.1949], ["S", "4i", 0.3677, 0, 0.0549], ["S", "4i", 0.3662, 0, 0.5518]], "relaxed_in": "r²SCAN+rVV10", "starting_structure": "a calculated one from the Alexandria database"}, "ground_state": {"method": "r²SCAN+rVV10", "program": "dft", "energy_above_hull_meV_per_atom": 10, "band_gap_eV": 0.92, "magnetic_order": "none"}, "notes_on_the_results": {"notes": ["The gap with spin–orbit coupling is HSE06's, less the 0.07 eV that the coupling takes from the gap in r²SCAN on this structure."]}, "run_times": {"this_property": ["HSE06 single point with band energies (12 atoms, 60 k-points, bands at 6 k-points): 31 s on 16 vCPUs (AMD EPYC).", "r²SCAN single point, 2 runs (12 atoms): 14 s (36 k-points) and 24 s (135 k-points) on 4 vCPUs (AMD EPYC).", "r²SCAN single point with band energies, 2 runs (12 atoms, 80 k-points): 9 s (bands at 69 k-points) and 15 s (bands at 157 k-points) on 16 vCPUs (AMD EPYC).", "r²SCAN+SOC single point with band energies (12 atoms, 60 k-points, with a search for the band edges over many further k-points): 17 s on 16 vCPUs (AMD EPYC).", "Together these used 22 vCPU-minutes.", "Of these, the runs added for a study of the band edges with spin–orbit coupling (methods run: r²SCAN, r²SCAN+SOC) used 13 vCPU-minutes.", "A calculation may also rest on runs that weren't added for it."]}}